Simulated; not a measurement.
{"step": "CH3* → CH2* + H*", "face": "Ir(100)", "about": "Part of a network of reactions for the thermal atomic layer deposition of Ir on itself. The slab was cut from the crystal at rev-vdW-DF2's lattice (a = 3.859 Å), and is 7.7 Å thick, with its lowest 60% of atoms held. In rev-vdW-DF2 its surface energy is 22% above that of the lowest face that was tried, (111). In rev-vdW-DF2's tests of this slab with Cl, CO and an adatom, a finer k-mesh than the energies' moved an energy of adsorption by up to 0.009 eV (0.5%), a wider cell (where the site was the same) by 0.02 eV (0.9%), and more held layers by 0.06 eV (3.3%), where the percentages are of those energies' mean size. This face is as it was cut. A real clean Ir(100) takes on a denser, nearly hexagonal top layer, which many adsorbates undo, and which wasn't calculated.", "method": "Plane-wave PAW DFT in our DFT code. rev-vdW-DF2 made the structures and vibrations, from starts that learned potentials proposed, and r²SCAN+rVV10, optB88-vdW and RPBE are single points on those structures. optB88-vdW is close kin to rev-vdW-DF2, so their agreement shows little, and RPBE has no dispersion, so it binds large fragments too weakly. A star marks what is adsorbed. Each fragment is alone in its cell on a clean face, where a film that grows is crowded and rough. Energies are electronic, with no zero-point energy unless they say so. The slab is Ir80, with its lowest 48 atoms held, in a cell of 1.19 nm² by 22.5 Å, with a dipole correction. Its k-mesh is 2×2 shifted for structures and 3×3 shifted for energies, which are extrapolated from a Gaussian smearing of 0.2 eV. Each energy had a search for lower electronic states. rev-vdW-DF2's also tested for a magnet, and the other methods have spin only where it found one. Wavenumbers are with the slab held still, so by the reduced mass the stretch of a bond to one of its atoms is too low, by up to about half where that atom is much the lighter. Reactants and products are each at their lowest found, and apart, from runs that aren't among those timed here. Atoms count as bonded within 1.22 times the sum of their covalent radii plus 0.1 Å, and hollows of different stacking aren't told apart.", "search": "The learned potential PET-MAD began 18 scans and 40 guesses with the bonds half made, and refined the lowest, which it also tried at 24 other places. Another learned potential climbed from 32 copies of the lowest tops. DFT tried 1 of the lowest paths, and a lower one may exist. Moves between sites and conformers are taken to be faster than the step. One calculator jumped between all these structures, which is the likely cause of any warning on its trajectory's energy.", "known_errors": ["Against 15 barriers of small molecules on Ru, Rh, Ir and NiAl, derived from measurements (three are those of functionals that match molecular beams, one of them RPBE), the mean absolute error was 0.41 eV (46% of the mean size) in rev-vdW-DF2, 0.50 (55%) in r²SCAN+rVV10, 0.35 (39%) in optB88-vdW and 0.16 (18%) in RPBE. On average rev-vdW-DF2 put the 7 from the gas 0.56 eV (77%) too low, the 5 splittings on the surface 0.29 eV (31%) too low and the 3 recombinations 0.28 eV (22%) too high. In rev-vdW-DF2, 29 differences between them of over 0.2 eV (0.87 on average) were 58% off, and 86% had the right sign. So rev-vdW-DF2 missed our pass mark (0.2 eV and 25%, with differences under 50% off and 85% right in sign). RPBE met it. Trends between faces are barely tested. No measured case had a halogen, a precursor or a large ligand, or was on Mo or a silicide.", "A random 162 steps were searched again on PET-MAD alone, about three times as hard and from another seed. In rev-vdW-DF2 its top was over 0.1 eV lower (about 14% of a typical barrier) in 24, and that much higher in 11. Only 10 of the lower ones were converged saddles that lead to the products, and those were at most 0.5 eV lower.", "As a test of the program alone, VASP made r²SCAN+rVV10 single points on the same structures for 1099 steps of smaller fragments without spin. Its barriers differed from our DFT code's by a mean 0.004 eV (0.6% of their mean size), and by at most 0.03."], "outcome": "The top is a saddle that was converged on DFT's forces, with a negative curvature along its mode. DFT relaxations from its two sides gave the structures before and after it. Those could stop at 0.05 eV/Å, so either may be a shelf and no true minimum.", "top_above_the_reactants_eV": {"rev-vdW-DF2": 0.13, "r²SCAN+rVV10": 0.12, "optB88-vdW": 0.14, "RPBE": 0.15, "range": "0.03 eV, 22% of their mean size (0.02 eV without RPBE)"}, "reaction_energy_eV": {"rev-vdW-DF2": -0.41, "r²SCAN+rVV10": -0.46, "optB88-vdW": -0.39, "RPBE": -0.36, "range": "0.10 eV, 25% of their mean size (0.07 eV without RPBE)", "signs": "agree"}, "rates": {"about": "By transition-state theory, at kT/h over the highest in free energy of the top and the two sides, with no tunnelling, diffusion or count of equivalent paths. Where two fragments meet, a constant is per site, and is to be multiplied by both coverages. The adsorbate's atoms vibrate harmonically on a rigid slab, with imaginary modes and those under 50 cm⁻¹ raised to that, which understates the entropy of what is loosely bound.", "°C": [200, 300, 400], "forward": {"rev-vdW-DF2_zero_point_change_to_the_top_eV": -0.07, "rev-vdW-DF2_prefactor_over_the_top_at_300_°C_per_s": "7.1e+12", "log10_rate_constant_per_s": {"rev-vdW-DF2": [12.2, 12.4, 12.5], "r²SCAN+rVV10": [12.3, 12.4, 12.5], "optB88-vdW": [12.0, 12.2, 12.4], "RPBE": [12.0, 12.2, 12.3], "range": [0.3, 0.2, 0.2], "range_without_RPBE": [0.3, 0.2, 0.1]}}, "backward": {"rev-vdW-DF2_zero_point_change_to_the_top_eV": 0.01, "rev-vdW-DF2_prefactor_over_the_top_at_300_°C_per_s": "1.1e+13", "log10_rate_constant_per_s": {"rev-vdW-DF2": [7.2, 8.3, 9.0], "r²SCAN+rVV10": [6.8, 7.9, 8.7], "optB88-vdW": [7.2, 8.2, 9.0], "RPBE": [7.5, 8.5, 9.2], "range": [0.7, 0.6, 0.5], "range_without_RPBE": [0.4, 0.4, 0.3]}}}, "in_rev-vdW-DF2": {"apart": {"CH3*": "C to 2 Ir; H to 1 Ir", "CH2*": "C to 2 Ir", "H*": "H to 2 Ir"}, "along_the_path": {"before": {"eV_against_the_top_on_the_structures_mesh": -0.12, "parting_C1–H3_Å": 1.2, "bonded": "C to 2 Ir; H to 1 Ir"}, "top": {"eV_against_the_top_on_the_structures_mesh": 0.0, "parting_C1–H3_Å": 1.55, "bonded": "C to 2 Ir; H to 1 Ir"}, "after": {"eV_against_the_top_on_the_structures_mesh": -0.52, "parting_C1–H3_Å": 2.85, "bonded": "C to 2 Ir; H to 2 Ir"}}, "at_the_top": {"bonds_to_the_slab_Å": {"C1–Ir(s)": [2.06, 2.21], "H3–Ir(s)": [1.65]}, "own_bonds_Å": {"C1–H2": 1.1, "C1–H4": 1.1}, "bader_charge_e": -0.13, "bader_charges_e": {"C1": -0.26, "H2": 0.06, "H3": 0.02, "H4": 0.06}, "work_function_eV": {"clean": 5.81, "with_it": 5.48}, "d_band_centre_of_the_bonded_atoms_when_clean_eV": -2.02, "largest_move_of_a_slab_atom_Å": 0.15, "wavenumbers_cm-1": "743i 158 317 333 556 706 931 1017 1341 1981 2967 3046", "structure_Å": "C1 0.00 0.00 1.72; H2 -0.07 -0.91 2.33; H3 1.55 0.00 1.78; H4 -0.07 0.91 2.33; Ir(s) -1.24 0.00 0.07; Ir(s) 1.54 0.00 0.14"}}, "run_times": ["a search for a fragment's poses with the learned potential PET-MAD (84 atoms): 113 s on 16 vCPUs (AMD EPYC).", "a search for a step's saddles with the learned potential PET-MAD (84 atoms): 826 s on 16 vCPUs (AMD EPYC).", "rev-vdW-DF2 search for a saddle and its ends in our DFT code, with the learned potential PET-MAD choosing the steps (84 atoms): 788 s on 16 vCPUs (Intel Xeon).", "rev-vdW-DF2 relaxation of a slab in our DFT code (80 atoms): 58 s on 16 vCPUs (Intel Xeon).", "rev-vdW-DF2 single point on a slab in our DFT code, with a search for lower electronic states, 3 runs (80 to 84 atoms): 42 to 527 s each on 16 vCPUs (AMD EPYC).", "r²SCAN+rVV10 single point on a slab in our DFT code, with a search for lower electronic states, 2 runs (80 to 84 atoms): 184 to 231 s each on 16 vCPUs (AMD EPYC).", "optB88-vdW single point on a slab in our DFT code, with a search for lower electronic states, 2 runs (80 to 84 atoms): 99 to 100 s each on 16 vCPUs (Intel Xeon).", "RPBE single point on a slab in our DFT code, with a search for lower electronic states, 2 runs (80 to 84 atoms): 84 to 119 s each on 16 vCPUs (Intel Xeon).", "searches for saddles and their ends with a learned potential, and not DFT (84 atoms): 5 s on one shared H100.", "rev-vdW-DF2 force constants of an adsorbate by finite differences in our DFT code (84 atoms): 1,008 s on 16 vCPUs (Intel Xeon)."]}